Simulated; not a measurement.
{"formula": "ZnGaON", "space_group": "Pmc2_1", "property": "second-order optical susceptibility", "method": {"name": "r²SCAN perturbation theory to third order, for the electrons at low frequency with the ions held", "program": "The DFT code, with our own scripts for the figures over directions", "known_error": "In our tests on 17 crystals with gaps over 1.5 eV in r²SCAN, a main entry was typically 15% from the one measured with infrared light and at worst 3 times it, in NaNO₂, and small entries were far rougher."}, "notes": ["The response has local fields but no excitons, and keeps r²SCAN's own gap, which is about 1.7 eV on its k-mesh, though a mesh can miss the band edges.", "d is half of χ⁽²⁾, in Voigt's notation with x, y and z along a, b and c. Symmetry, and Kleinman's at low frequency, gives the entries that aren't listed, and all change sign in the inverted crystal.", "A powder's d is Kurtz and Perry's root mean square over orientations, which ignores phase matching. The largest d is a size, without its sign.", "Miller's ratio is the powder's d over the cube of the mean linear susceptibility.", "r²SCAN can make the gap of an oxide of Zn far too narrow and the electrons' response too large, as in our tests it made ZnO's d₃₃ three times what Zu et al. (arXiv:2304.14532) measured.", "The remaining notes are on the crystal's structure and ground state.", "The gap of an oxide of Zn, Cd, In or tetravalent Sn in r²SCAN is often half the real one."], "values": {"powder_d_pm_per_V": 3.28, "largest_d_with_pump_and_harmonic_polarised_alike_pm_per_V": 7.79, "light_polarised_for_that_d": "along c", "d_pm_per_V": {"d33": -7.79, "d32": 2.07, "d31": 0.01}, "refractive_indices_for_light_polarised": {"along a": 2.2, "along b": 2.217, "along c": 2.244}, "miller_ratio_pm_per_V": 0.054}, "structure": {"cell": {"a": 3.203, "b": 5.593, "c": 5.199}, "sites": [["Zn", "2a", 0, 0.1532, 0], ["Ga", "2b", 0.5, 0.329, 0.4868], ["O", "2b", 0.5, 0.3481, 0.8582], ["N", "2a", 0, 0.1821, 0.3791]], "relaxed_in": "r²SCAN", "starting_structure": "a calculated one from the Open Quantum Materials Database"}, "ground_state": {"method": "r²SCAN", "program": "dft", "energy_above_hull_meV_per_atom": 42, "magnetic_order": "none"}, "notes_on_the_results": {"notes": ["The remaining notes are on the crystal's structure and ground state.", "The crystal lies 42 meV per atom above another structure of this formula, one from our own calculations in space group P3m1."]}, "run_times": {"this_property": ["r²SCAN DFPT Raman tensors and χ⁽²⁾ with their ground state (8 atoms, 140 k-points, 832-point k-mesh for the density and further k-points of its own for the field's response): 3.1 min on 16 vCPUs (AMD EPYC)."]}}